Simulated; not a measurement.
{"formula": "TlSn2Br5", "space_group": "I4/mcm", "property": "electric field gradients and quadrupole couplings", "method": {"name": "r²SCAN+rVV10", "program": "dft", "known_error": "In our tests on 74 crystals, 83 quadrupole couplings of various elements lay typically 10% from the measured ones, and within 25% four times in five, though small ones can be far off."}, "notes": ["The gradients are for atoms at rest. Vzz is the tensor's principal value of largest size. A coupling is the size of eQVzz/h, for the isotope's tabulated quadrupole moment Q (Stone, IAEA, INDC(NDS)-0833, 2021). A site's number counts its element's sites in the structure's order.", "Spin–orbit coupling is left out, which can move the gradients at and beside Tl and Sn. In our tests it moved some heavy elements' by next to nothing, and Bi's in Bi₂Se₃ by over half.", "We haven't compared a gradient at Tl with measurement, so the known error doesn't cover it.", "The remaining notes are on the crystal's structure and ground state.", "Without spin–orbit coupling, the gap in r²SCAN+rVV10 of a halide of Tl or Pb is typically about 10% too narrow."], "structure": {"cell": {"a": 8.291, "c": 14.249}, "sites": [["Tl", "4a", 0, 0, 0.25], ["Sn", "8h", 0.1749, 0.6749, 0], ["Br", "4c", 0, 0, 0], ["Br", "16l", 0.1604, 0.6604, 0.3606]], "relaxed_in": "r²SCAN+rVV10", "starting_structure": "a calculated one from the Materials Project"}, "values": {"sites": {"Tl": {"Vzz_1e21_V_per_m2": 1.49, "asymmetry": 0.0}, "Sn": {"Vzz_1e21_V_per_m2": 11.5, "asymmetry": 0.69}, "Br1": {"Vzz_1e21_V_per_m2": -18.5, "asymmetry": 0.0, "Vzz_axis": "along c", "isotope": "79Br", "quadrupole_coupling_size_MHz": 138, "highest_NQR_line_MHz": 69.1}, "Br2": {"Vzz_1e21_V_per_m2": 15.3, "asymmetry": 0.1, "Vzz_axis": "towards a neighbouring Sn", "isotope": "79Br", "quadrupole_coupling_size_MHz": 114, "highest_NQR_line_MHz": 57.3}}}, "ground_state": {"method": "r²SCAN+rVV10", "program": "dft", "energy_above_hull_meV_per_atom": 0, "magnetic_order": "none"}, "notes_on_the_results": {"notes": ["By Löwdin's projections, Br1's p orbital along the axis of Vzz holds 1.88 electrons, and the two across it 1.72 each on average; Br2's p orbital along the axis of Vzz holds 1.68 electrons, and the two across it 1.83 each on average. These counts move charge from anions to cations, so they compare only between sites with like neighbours, and to about 0.03 electron. In our tests an imbalance of under 0.2 electron followed the gradient poorly."]}, "run_times": {"this_property": ["r²SCAN+rVV10 single point with electric field gradients (16 atoms, 75 k-points): 23 s on 4 vCPUs (AMD EPYC).", "r²SCAN+rVV10 single point (16 atoms, 75 k-points): 27 s on 4 vCPUs (AMD EPYC).", "Together these used 3.3 vCPU-minutes."]}}